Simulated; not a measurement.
{"formula": "YMgPd5Si2", "space_group": "P4/mmm", "property": "electric field gradients and quadrupole couplings", "method": {"name": "r²SCAN", "program": "our DFT code", "known_error": "In our tests on 74 crystals, 83 quadrupole couplings of various elements lay typically 10% from the measured ones, and within 25% four times in five, though small ones can be far off."}, "notes": ["The gradients are for atoms at rest. Vzz is the tensor's principal value of largest size. A coupling is the size of eQVzz/h, for the isotope's tabulated quadrupole moment Q (Stone, IAEA, INDC(NDS)-0833, 2021). A site's number counts its element's sites in the structure's order."], "caution": "Some of these results are doubtful; see the notes after them.", "values": {"sites": {"Y": {"Vzz_1e21_V_per_m2": -0.63, "asymmetry": 0.0}, "Mg": {"Vzz_1e21_V_per_m2": -0.92, "asymmetry": 0.0, "Vzz_axis": "along c", "isotope": "25Mg", "quadrupole_coupling_size_MHz": 4.41, "highest_NQR_line_MHz": 1.32}, "Pd1": {"Vzz_1e21_V_per_m2": -7.93, "asymmetry": 0.0, "isotope": "105Pd", "quadrupole_coupling_size_MHz": 127, "highest_NQR_line_MHz": 38.0}, "Pd2": {"Vzz_1e21_V_per_m2": 2.16, "asymmetry": 0.44, "isotope": "105Pd", "quadrupole_coupling_size_MHz": 34.4, "highest_NQR_line_MHz": 9.96}, "Si": {"Vzz_1e21_V_per_m2": -1.58, "asymmetry": 0.0}}}, "structure": {"cell": {"a": 4.108, "c": 8.853}, "sites": [["Y", "1a", 0, 0, 0], ["Mg", "1b", 0, 0, 0.5], ["Pd", "1c", 0.5, 0.5, 0], ["Pd", "4i", 0, 0.5, 0.2383], ["Si", "2h", 0.5, 0.5, 0.3709]], "relaxed_in": "r²SCAN", "starting_structure": "a calculated one from the Alexandria database"}, "ground_state": {"method": "r²SCAN", "program": "our DFT code", "energy_above_hull_meV_per_atom": 89, "magnetic_order": "none"}, "notes_on_the_results": {"notes": ["The gradient at Pd1 and Pd2 is what is left of large parts that cancel. In our repeats of gradients over 0.3 × 10²¹ V/m² that passed our other checks, our DFT code's and VASP's sizes differed by over a quarter at 3 of 36 sites of Pd and 12 of 55 of Pt.", "At Y, Pd1, Pd2 and Si, a coarser mesh of k-points may change the gradient by up to a quarter, or by 0.04 × 10²¹ V/m² where it is small."]}, "run_times": {"this_property": ["Our DFT code, r²SCAN single point with electric field gradients (9 atoms, 2,700 k-points): 8 s on 16 vCPUs (AMD EPYC).", "Our DFT code, r²SCAN single point with electric field gradients (9 atoms, 1,210 k-points): 28 s on 4 vCPUs (Intel Xeon).", "Together these used 4.0 vCPU-minutes."]}}